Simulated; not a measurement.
{"formula": "SrTb2Fe2O7", "space_group": "P4_2/mnm", "property": "orbital make-up of the electronic states", "method": {"name": "r²SCAN+U (U = 2.5 eV on Fe), with Löwdin's projections of the states", "program": "our DFT code", "known_error": "In our tests on eleven compounds of Cr to Ni, VASP's U, which acts on other orbitals than our DFT code's, gave the d states 1 to 9 points more of the valence edge, in one made the lowest empty state another band's, and moved the d states' centre up by up to 0.4 eV and the anion's p down by up to 0.6 in the five where those were compared, while another choice of orbitals often changes a share by 10 to 60% of itself."}, "notes": ["Our DFT code projects the states on free atoms' orbitals, made orthogonal by Löwdin's method, and our own script averages over energy, so counts and shares are approximate.", "A shell's centre is the mean energy of the middle 80% of its filled states, over all its element's atoms, and its marks are the means around their 10% and 90% points. Its count includes its share of the bonds, so a formally empty shell has one too.", "What a shell has below the lowest energy that is counted, as in the 2s bands of N, O and F, is left out, so its count can be short.", "Energies are from the valence-band top, and states are counted down to −12 eV. A shell may have gaps between its marks, so its centre is a mean and needn't be a level. Weight in a distant band can pull a mark far out, and the centre too.", "The U lowers the filled states of the shell that it acts on and raises the empty ones, so these figures depend on its size.", "The shares of the highest filled and the lowest empty state are means over any states that are degenerate with them. Those within 0.3 eV can differ, since a flatter band nearby can outweigh that state.", "The rest of the states lies in shells that aren't named, such as most elements' outer s, or in no orbital, as between the atoms. Most metals' empty p shells aren't projected on, so their neighbours' counts and shares take in part of that weight.", "The empty d shell of Sr is projected on for the shares, and not for the counts.", "The d shells of Sr and Tb are wide enough to take in part of the neighbours' states, so their weight in the filled states can be too high.", "The remaining notes are on the crystal's structure and ground state.", "Tb is calculated as trivalent, with its 4f electrons held in the core, so their moment and levels are left out. Its PAW file is pslibrary's, regenerated with an added f projector that was set by agreement with VASP.", "Tb's filled 4f level can really lie above the anions' bands, and narrow the gap greatly.", "In our tests on oxides, the gap in r²SCAN with a U missed measured ones by 0.5 eV on average, and was about as often too wide as too narrow.", "r²SCAN+U can choose the wrong magnetic order, or give one to a crystal that really has none."], "values": {"filled_shells": {"Tb 5d": {"electrons_per_atom": 1.2, "centre_eV": -2.82, "lower_mark_eV": -4.8, "upper_mark_eV": -1.3}, "Fe 3d": {"electrons_per_atom": 5.7, "centre_eV": -5.33, "lower_mark_eV": -6.5, "upper_mark_eV": -1.4}, "O 2p": {"electrons_per_atom": 5.1, "centre_eV": -2.37, "lower_mark_eV": -4.9, "upper_mark_eV": -0.8}}, "shares_within_0.3_eV_of_the_valence_band_top_percent": {"O 2p": 74, "Fe 3d": 21, "Tb 5d": 1, "the rest": 4}, "shares_within_0.3_eV_of_the_conduction_band_bottom_percent": {"Fe 3d": 87, "O 2p": 9, "Tb 5d": 1, "Sr 4d": 1, "the rest": 1}, "shares_of_the_highest_filled_state_percent": {"O 2p": 75, "Fe 3d": 22, "Tb 5d": 1, "the rest": 3}, "shares_of_the_lowest_empty_state_percent": {"Fe 3d": 84, "O 2p": 8, "Tb 5d": 5, "Sr 4d": 1, "the rest": 1}}, "structure": {"cell": {"a": 5.514, "c": 19.5}, "sites": [["Sr", "4f", 0.2396, 0.2396, 0], ["Tb", "8j", 0.2235, 0.2235, 0.183], ["Fe", "8j", 0.2411, 0.2411, 0.4006], ["O", "4e", 0, 0, 0.091], ["O", "4e", 0, 0, 0.3713], ["O", "4g", 0.2918, 0.7082, 0], ["O", "8h", 0, 0.5, 0.1105], ["O", "8j", 0.3118, 0.3118, 0.2899]], "relaxed_in": "r²SCAN+U (U = 2.5 eV on Fe)", "starting_structure": "a calculated one from the Materials Project"}, "ground_state": {"method": "r²SCAN+U", "program": "our DFT code", "energy_above_hull_meV_per_atom": 0, "magnetic_order_without_4f_moments": "antiferromagnetic"}, "run_times": {"this_property": ["Our DFT code, r²SCAN+U single point with density of states, 2 runs (48 atoms, 75 k-points, 300-point k-mesh for the density of states, spin-polarised): 6.5 to 7.3 min each on 16 vCPUs (AMD EPYC).", "Of these, the runs added for the analysis of the shells (methods run: r²SCAN+U) used 1.7 vCPU-hours.", "Of these, the runs added for the analysis of the band edges (methods run: r²SCAN+U) used 1.9 vCPU-hours.", "A calculation may also rest on runs that weren't added for it."]}}